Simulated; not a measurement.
{"formula": "Ca3InN3", "space_group": "P6_3/m", "property": "effective masses", "method": {"name": "r²SCAN without spin–orbit coupling or phonons, as the bare bands' conductivity masses, averaged over each edge's carriers at 300 K", "program": "The DFT code and BoltzTraP2 26.3.1", "known_error": "In our tests against HSE06 with spin–orbit coupling, r²SCAN's mean masses were 8% off for the electrons of 12 semiconductors and 13% off for the holes of nine, which were mostly too light."}, "notes": ["A carrier's mass is the harmonic mean over directions.", "The distance to the next band is the least at one k-point, among the states within 0.1 eV of the edge.", "Coordinates of k are in the reciprocal axes of the conventional cell."], "structure": {"cell": {"a": 7.42, "c": 5.047}, "sites": [["Ca", "6h", 0.3396, 0.0652, 0.25], ["In", "2c", "1/3", "2/3", 0.25], ["N", "6h", 0.0663, 0.6974, 0.25]], "relaxed_in": "r²SCAN", "starting_structure": "a calculated one from the Materials Project"}, "values": {"electron_mass_mₑ": 0.25, "electron_masses_by_direction_mₑ": {"in the ab plane": 0.22, "along c": 0.33}, "electron_density_of_states_mass_mₑ": 0.24, "effective_density_of_conduction_states_at_300_K_per_cm3": 3e+18, "conduction_bottom_at": "Γ", "distance_to_the_next_conduction_band_eV": 1.25, "hole_mass_mₑ": 1.4, "hole_masses_by_direction_mₑ": {"in the ab plane": 3.5, "along c": 0.66}, "hole_density_of_states_mass_mₑ": 5.5, "effective_density_of_valence_states_at_300_K_per_cm3": 3.3e+20, "valence_top_at": "near k = (0.38, 0.06, 0)", "distance_to_the_next_valence_band_eV": 0.06}, "ground_state": {"method": "r²SCAN", "program": "dft", "energy_above_hull_meV_per_atom": 76, "magnetic_order": "none"}, "notes_on_the_results": {"notes": ["The remaining notes are on the crystal's structure and ground state.", "Another structure of this formula, one built by analogy with a form of Ca₃AlN₃, in space group P2_1/c, lies 19 meV per atom below the crystal.", "At its size, the gap in r²SCAN is typically 20 to 40% too narrow, by our tests, and can be under half the real one."]}, "run_times": {"this_property": ["r²SCAN single point with band energies, 3 runs (14 atoms, 150 k-points): from 8 s (bands at 1 k-point) to 18 s (bands at 40 k-points) on 4 vCPUs (AMD EPYC), summing to 39 s.", "r²SCAN single point with band energies, 4 runs (14 atoms, 150 k-points): from 8 s (bands at 127 k-points) to 14 s (bands at 320 k-points) on 16 vCPUs (AMD EPYC), summing to 43 s.", "BoltzTraP2, band interpolation and Boltzmann transport (14 atoms, 6 bands, 410 irreducible k-points): 24 s on 4 vCPUs (AMD EPYC).", "Together these used 16 vCPU-minutes."]}}